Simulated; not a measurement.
{"formula": "Cs2BaZn3F12", "space_group": "R-3m", "property": "orbital make-up of the electronic states", "method": {"name": "r²SCAN, with Löwdin's projections of the states", "program": "our DFT code", "known_error": "In our tests on 61 crystals, our DFT code and VASP agreed within 0.05 eV on a centre and 1 point on a share nine times in ten, but another choice of orbitals often changes a share by 10 to 60% of itself, and typically moves a centre by 0.1 eV, or by 0.3 for an early metal's d and 0.7 for a metal's p."}, "notes": ["Our DFT code projects the states on free atoms' orbitals, made orthogonal by Löwdin's method, and our own script averages over energy, so counts and shares are approximate.", "A shell's centre is the mean energy of the middle 80% of its filled states, over all its element's atoms, and its marks are the means around their 10% and 90% points. Its count includes its share of the bonds, so a formally empty shell has one too.", "What a shell has below the lowest energy that is counted, as in the 2s bands of N, O and F, is left out, so its count can be short.", "In our tests against measurement (in arXiv:1505.05245 and arXiv:2007.11150), r²SCAN put the d states of Zn and Cd 1.6 to 3.2 eV too high.", "Energies are from the Fermi level, and states are counted down to −12 eV, or −17 for Cs 5p, Ba 5p and Zn 3d. A shell may have gaps between its marks, so its centre is a mean and needn't be a level. Weight in a distant band can pull a mark far out, and the centre too.", "Densities of states are of both spins, and are converged to about 5%, except beside narrow peaks and in dips. Those at the Fermi level are averaged over about 0.1 eV, so beside a steep edge they take in its tail.", "The empty d shell of Cs isn't projected on, though those of Ca, Sr and Ba are. So the other atoms' figures take in part of that weight, and can read up to about a fifth higher than they would beside one of those three.", "The rest of the states lies in shells that aren't named, such as most elements' outer s, or in no orbital, as between the atoms. Most metals' empty p shells aren't projected on, so their neighbours' counts and shares take in part of that weight.", "The empty d shell of Ba is projected on for the shares, and not for the counts.", "The d shell of Ba is wide enough to take in part of the neighbours' states, so its weight at the Fermi level can be too high.", "These states are calculated without spin–orbit coupling, which would split Ba 5p and Cs 5p.", "The remaining notes are on the crystal's structure and ground state.", "Without a U, r²SCAN can turn an insulating oxide or halide with moments into a metal.", "r²SCAN can give a metal moments that are too large, or that the real one lacks, and can choose the wrong order."], "caution": "The crystal's structure or ground state is in some doubt; see the notes after the results.", "structure": {"cell": {"a": 7.602, "c": 17.664}, "sites": [["Cs", "6c", 0, 0, 0.393], ["Ba", "3a", 0, 0, 0], ["Zn", "9d", 0.5, 0, 0.5], ["F", "18h", 0.124, 0.876, 0.1486], ["F", "18h", 0.1482, 0.8518, 0.728]], "relaxed_in": "r²SCAN", "starting_structure": "a calculated one from the Alexandria database"}, "values": {"filled_shells": {"Cs 5p": {"electrons_per_atom": 6.0, "centre_eV": -4.98, "lower_mark_eV": -5.6, "upper_mark_eV": -3.7}, "Ba 5p": {"electrons_per_atom": 5.9, "centre_eV": -9.27, "lower_mark_eV": -9.3, "upper_mark_eV": -8.1}, "Zn 3d": {"electrons_per_atom": 9.7, "centre_eV": -4.36, "lower_mark_eV": -5.6, "upper_mark_eV": -1.6}, "F 2p": {"electrons_per_atom": 5.7, "centre_eV": -2.15, "lower_mark_eV": -4.9, "upper_mark_eV": -1.0}}, "states_at_the_fermi_level_per_eV_per_atom": 0.23, "mean_states_per_eV_per_atom_in_ranges_from_the_fermi_level": {"−1.5 to 0 eV": 0.94, "−0.3 to 0 eV": 0.19, "0 to 0.3 eV": 0.37, "0 to 1.5 eV": 0.074}, "shares_at_the_fermi_level_percent": {"F 2p": 68, "Zn 3d": 29, "the rest": 2}, "states_at_the_fermi_level_per_eV_per_atom_of_its_element": {"Ba 5d": 0.008, "Zn 3d": 0.41, "F 2p": 0.24}}, "ground_state": {"method": "r²SCAN", "program": "our DFT code", "energy_above_hull_meV_per_atom": 13, "magnetic_order": "ferromagnetic", "kind_of_order_is_decided_in_this_method": false}, "notes_on_the_results": {"notes": ["Within 1.5 eV of the Fermi level the density of states, per eV and atom and averaged over about 0.1 eV, is highest (2.25) at −1.30 eV. It stays above half of that from −2.08 to −1.02 eV, which reaches beyond those 1.5 eV. Within 1.5 eV of the Fermi level it is lowest (0.000) at the upper end of that range.", "The remaining notes are on the crystal's structure and ground state.", "The magnetic order is undecided, since the lowest states are too close to rank with confidence.", "The ground state's Fermi level lies about 0.3 eV below a gap of about 6.1 eV, with 2 holes between them for every 18 atoms."]}, "run_times": {"this_property": ["Our DFT code, r²SCAN single point with density of states, 2 runs (18 atoms, 6×6×6 k-mesh, 11×11×11 k-mesh for the density of states, spin-polarised): 48 to 51 s each on 16 vCPUs (AMD EPYC).", "Of these, the runs added for the analysis of the shells (methods run: r²SCAN) used 14 vCPU-minutes.", "Of these, the runs added for the analysis of the Fermi level (methods run: r²SCAN) used 13 vCPU-minutes.", "A calculation may also rest on runs that weren't added for it."]}}